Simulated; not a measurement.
{"formula": "CdBeS2", "space_group": "Pmc2_1", "property": "a calculation that gave no result", "of": {"calculation": "a search for hops corrected by DFT", "settings": {"ion": "S", "by": "vacancy", "directions": 1}}, "method": {"name": "a search for hops corrected by DFT, for the crystal as relaxed in r²SCAN", "program": "UPET 0.3.1, and the DFT code"}, "notes": ["The remaining notes are on the crystal's structure and ground state.", "The gap in r²SCAN is typically 20 to 30% too narrow, by our tests."], "structure": {"cell": {"a": 3.695, "b": 6.698, "c": 6.224}, "sites": [["Cd", "2a", 0, 0.1755, 0], ["Be", "2b", 0.5, 0.3453, 0.4942], ["S", "2a", 0, 0.193, 0.4058], ["S", "2b", 0.5, 0.3787, 0.8335]], "relaxed_in": "r²SCAN", "starting_structure": "a calculated one from the Alexandria database"}, "ground_state": {"method": "r²SCAN", "program": "dft", "energy_above_hull_meV_per_atom": 63, "magnetic_order": "none"}, "notes_on_the_results": {"notes": ["No barrier is given for S by vacancies, since DFT moves the vacancy's atoms so far from the learned potential's places that it may be another one. The search ran in the learned potential PET-MAD, in a supercell of 48 atoms that repeats every 9.1 Å, with the crystal's lattice held. The vacancy is made by removing S²⁻, against a uniform background charge. As the potential relaxes it in this supercell, without DFT, the vacancy is lowest at S2. It is 0.25 eV higher at S1. In r²SCAN, S1 is the lowest, and S2 is 0.07 eV higher. As DFT relaxed S2, an atom moved 1.1 Å, so its energy may be another form's. As DFT relaxed S1, an atom moved 1.3 Å, so its energy may be another form's. Energies are counted from the vacancy's lowest form, and the potential's values, in the same supercell, are in brackets. Those values and all of the potential's other figures below come from structures that the potential relaxed and DFT didn't. The potential's figures are counted from its own lowest form, which it puts 0.25 eV below the one that is lowest in r²SCAN. The vacancy's hop calculated in r²SCAN is one from S2 to S2, of 3.51 Å along ⟨012⟩, with its saddle at 1.26 eV (1.75). The potential's own energies, on structures that it relaxed and DFT didn't, give 1.75 eV in this supercell. Taken as they stand, DFT's give a path along c at 1.26 eV. That figure fails a check, so it may be far off, and doesn't count as a value. The potential's own figures are also in doubt, since the top of a hop that may decide the barrier changes from 2.18 to 1.08 eV between supercells of 48 and 288 atoms. Within one search, any second potential only recalculates the energies, with no atom moved, and its figures aren't given here."]}, "run_times": {"this_calculation": ["The learned potential PET-MAD, relaxations and nudged elastic bands for a vacancy's hops, then single points of the smaller cell in PET-OMat (47 atoms, at least 6 paths, minima and saddles relaxed again with 287 atoms): 13 min on 16 vCPUs (AMD EPYC).", "The learned potential PET-MAD, finite-difference Hessian to precondition DFT's steps, 3 runs (47 atoms): 29 to 36 s each on 4 vCPUs (AMD EPYC), summing to 96 s.", "r²SCAN single point, 29 runs (47 atoms, 1 k-point, charged cell): 8 to 39 s each on 4 vCPUs, summing to 13 min.", "Together these used 4.5 vCPU-hours."]}}